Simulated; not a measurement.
{"formula": "CaLaAl2", "space_group": "Amm2", "property": "orbital make-up of the electronic states", "method": {"name": "r²SCAN, with Löwdin's projections of the states", "program": "our DFT code", "known_error": "In our tests on 61 crystals, our DFT code and VASP agreed within 0.05 eV on a centre and 1 point on a share nine times in ten, but another choice of orbitals often changes a share by 10 to 60% of itself, and typically moves a centre by 0.1 eV, or by 0.3 for an early metal's d and 0.7 for a metal's p."}, "notes": ["Our DFT code projects the states on free atoms' orbitals, made orthogonal by Löwdin's method, and our own script averages over energy, so counts and shares are approximate.", "A shell's centre is the mean energy of the middle 80% of its filled states, over all its element's atoms, and its marks are the means around their 10% and 90% points. Its count includes its share of the bonds, so a formally empty shell has one too.", "Energies are from the Fermi level, and states are counted down to −12 eV, or −17 for La 5d and Al 3p. A shell may have gaps between its marks, so its centre is a mean and needn't be a level. Weight in a distant band can pull a mark far out, and the centre too.", "Densities of states are of both spins, and are converged to about 5%, except beside narrow peaks and in dips. Those at the Fermi level are averaged over about 0.1 eV, so beside a steep edge they take in its tail.", "The rest of the states lies in shells that aren't named, such as most elements' outer s, or in no orbital, as between the atoms. Most metals' empty p shells aren't projected on, so their neighbours' counts and shares take in part of that weight.", "The empty d shell of Ca is projected on for the shares, and not for the counts.", "The d shells of Ca and La are wide enough to take in part of the neighbours' states, so their weight in the filled states and at the Fermi level can be too high.", "The f shell of La is empty in the free atom, so its count is mixed in from other states, and its weight in the filled states and at the Fermi level depends much on the projection."], "caution": "The crystal's structure or ground state is in some doubt; see the notes after the results.", "structure": {"cell": {"a": 4.39, "b": 4.614, "c": 11.593}, "sites": [["Ca", "2a", 0, 0, 0], ["La", "2b", 0.5, 0, 0.2806], ["Al", "2a", 0, 0, 0.7047], ["Al", "2b", 0.5, 0, 0.5739]], "relaxed_in": "r²SCAN", "starting_structure": "a calculated one from the Alexandria database"}, "values": {"filled_shells": {"La 5d": {"electrons_per_atom": 2.2, "centre_eV": -1.28, "lower_mark_eV": -4.3, "upper_mark_eV": -0.2}, "La 4f": {"electrons_per_atom": 0.1, "centre_eV": -0.86, "lower_mark_eV": -3.1, "upper_mark_eV": -0.1}, "Al 3p": {"electrons_per_atom": 2.5, "centre_eV": -1.41, "lower_mark_eV": -4.3, "upper_mark_eV": -0.3}}, "states_at_the_fermi_level_per_eV_per_atom": 0.85, "mean_states_per_eV_per_atom_in_ranges_from_the_fermi_level": {"−1.5 to 0 eV": 0.87, "−0.3 to 0 eV": 0.97, "0 to 0.3 eV": 0.68, "0 to 1.5 eV": 0.71}, "shares_at_the_fermi_level_percent": {"Al 3p": 42, "La 5d": 32, "Ca 3d": 15, "La 4f": 2, "the rest": 8}, "states_at_the_fermi_level_per_eV_per_atom_of_its_element": {"Ca 3d": 0.51, "La 5d": 1.09, "La 4f": 0.078, "Al 3p": 0.72}}, "ground_state": {"method": "r²SCAN", "program": "our DFT code", "energy_above_hull_meV_per_atom": 75, "magnetic_order": "none"}, "notes_on_the_results": {"notes": ["Within 1.5 eV of the Fermi level the density of states, per eV and atom and averaged over about 0.1 eV, is highest (1.35) at −0.35 eV. It stays above half of that from −0.83 to +0.13 eV. Within 1.5 eV of the Fermi level it is lowest (0.45) at the lower end of that range.", "The remaining notes are on the crystal's structure and ground state.", "The crystal's relaxation moved far from the starting structure."]}, "run_times": {"this_property": ["Our DFT code, r²SCAN single point with density of states, 2 runs (4 atoms, 8×8×8 k-mesh, 15×15×15 k-mesh for the density of states): 11 to 18 s each on 16 vCPUs (AMD EPYC).", "Of these, the runs added for the analysis of the shells (methods run: r²SCAN) used 4.8 vCPU-minutes.", "Of these, the runs added for the analysis of the Fermi level (methods run: r²SCAN) used 2.9 vCPU-minutes.", "A calculation may also rest on runs that weren't added for it."]}}